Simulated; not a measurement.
{"formula": "C12H9MnO3S", "space_group": "P2_1/m", "property": "refractive index and optical absorption", "method": {"name": "r²SCAN+rVV10 by independent particles, moved to HSE06's gap, without excitons, local fields, phonons or spin–orbit coupling", "program": "dft", "known_error": "In our tests on three crystals of molecules or rare-gas atoms the refractive index was 6 to 9% too high, partly because their relaxed cells are denser than the measured ones."}, "notes": ["The onsets rest on HSE06's gap, which is too narrow in such crystals, and leave out excitons, which lower a real edge and so take back much of that error, or reverse it. In our two tests, that gap lay 0.3 and 0.4 eV above the measured edge of absorption.", "Coordinates of k are in the reciprocal axes of the conventional cell."], "caution": "The crystal's structure or ground state is in some doubt; see the notes after the results.", "structure": {"cell": {"a": 6.287, "b": 9.016, "c": 9.808, "beta": 96.66}, "sites": [["Mn", "2e", 0.0292, 0.25, 0.3818], ["H", "2e", 0.3655, 0.25, 0.5983], ["H", "4f", 0.1194, 0.6025, 0.1162], ["H", "4f", 0.2771, 0.5655, 0.982], ["H", "4f", 0.3232, 0.0075, 0.439], ["H", "4f", 0.4, 0.6114, 0.148], ["C", "2e", 0.3402, 0.25, 0.4875], ["C", "2e", 0.9187, 0.25, 0.5381], ["C", "4f", 0.138, 0.6004, 0.6828], ["C", "4f", 0.2675, 0.5507, 0.0914], ["C", "4f", 0.276, 0.1083, 0.1313], ["C", "4f", 0.2961, 0.1695, 0.2625], ["C", "4f", 0.3133, 0.1207, 0.4036], ["O", "2e", 0.8462, 0.25, 0.6414], ["O", "4f", 0.2392, 0.4995, 0.7241], ["S", "2e", 0.2618, 0.25, 0.0153]], "relaxed_in": "r²SCAN+rVV10", "starting_structure": "a measured one from the Crystallography Open Database"}, "values": {"refractive_index_at_long_wavelengths": 1.92, "electronic_permittivity": 3.69, "refractive_index_at_589_nm": 2.02, "refractive_index_at_589_nm_by_polarisation": {"at 29° from a": 1.86, "at 22° from c": 2.04, "along b": 2.14}, "birefringence_at_long_wavelengths": 0.189, "birefringence_at_589_nm": 0.283, "abbe_number": null, "onset_of_direct_absorption_at_1_per_μm_eV": 2.97, "onset_above_band_gap_eV": 0.29, "onset_of_direct_absorption_at_10_per_μm_eV": 3.01, "direct_absorption_at_589_nm_per_μm": 0, "efficiency_of_an_ideal_solar_cell_0.5_μm_thick_by_direct_absorption_percent": 3.5}, "ground_state": {"method": "r²SCAN+rVV10", "program": "dft", "energy_above_hull_meV_per_atom": 289, "magnetic_order": "none"}, "notes_on_the_results": {"notes": ["Every transition is moved up by 0.76 eV, which makes the least direct gap 2.68 eV, as in HSE06. That is also its band gap.", "The transition across r²SCAN+rVV10's least direct gap, at the zone-boundary point k = (0, 0, 0.5), is forbidden or nearly so: its Kane energy 2|p|²/m is under 0.01 eV. The first transition at that point whose mean Kane energy is 1 eV or more lies 2.08 eV higher.", "Some polarisation reaches 1 per μm at 2.96 eV, and at 3.16 eV all of them do, a spread of 0.20 eV. The first polarisation lies along b and the last at 47° from a, 90° apart.", "Up to 10 eV, the mean ε₂, smoothed by 0.1 eV, has 5 peaks, of which the lowest in energy and the most prominent are 2.7 at 3.1 eV, 4.0 at 5.1 eV, 5.7 at 6.1 eV and 2.7 at 9.1 eV.", "The mean index rises by 0.1101 from 656 to 486 nm, for an Abbe number of 9.2, which doesn't count, since the crystal absorbs at or near those wavelengths.", "Sunlight (AM1.5G) offers 4.2 mA/cm² above the band gap of 2.68 eV, of which a film 500 nm thick on a mirror, with no reflection at its front, absorbs 1.6. With only the radiative loss of a perfect absorber with that gap, a film's efficiency would be 3.5%.", "The remaining notes are on the crystal's structure and ground state.", "In our tests on crystals of molecules, so narrow a gap in r²SCAN+rVV10 was typically 25 to 40% narrower than HSE06's."]}, "run_times": {"this_property": ["HSE06 single point with band energies (52 atoms, 24 k-points, bands at 4 k-points): 31 s on 32 vCPUs (Intel Xeon).", "r²SCAN+rVV10 single point with independent-particle optics (52 atoms, 36 k-points, 237 bands, k·p interpolation between the k-points): 57 s on 16 vCPUs (Intel Xeon).", "r²SCAN+rVV10 single point with independent-particle optics (52 atoms, 36 k-points, 1 k-point for the optics, 79 empty bands): 34 s on 16 vCPUs (Intel Xeon).", "Together these used 41 vCPU-minutes."]}}